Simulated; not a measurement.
{"material": "Pb(001) on N-ended TaN(11−21) (ε-TaN structure)", "family": "metal films on conducting carbides and nitrides", "design": {"metal": "Pb(001)", "substrate": "epsilon-TaN(11-21):N"}, "interface": "Pb(001) on N-ended TaN(11−21) (ε-TaN structure)", "metal_structure": "fcc", "model": "A clean film on a clean face, at 0 K. It is strained to a common cell with at least six of its atoms to a layer, and never to a smaller one or a multiple of that, even where the two lattices match, so it usually meets the face at many different sites. The work of adhesion is the work to part them, or twice the metal's surface energy if that is less. The contact angle follows from it by the Young–Dupré equation.", "method": "r²SCAN+rVV10 with PAW at 450 eV, in the DFT code. The learned potential PET-MAD searched for the face's reconstruction and the film's placing, and DFT relaxed the lowest that it found, with the ceramic's lower half held and the film's outer layers rigid. There is no dipole correction. Each material's crystal and surface energy, and an insulator's band edges, were calculated once beforehand, and aren't among this design's timed runs.", "check_against_measurements": {"summary": "The work of adhesion was compared with published wetting, mostly read at second hand (Samsonov 1980, Xiao 1996, Nicholas 1998, Frage 2002, and others). Nearly all is of liquid drops, whose works were divided by 0.78, the median ratio of the liquids' measured tensions to the calculated surface energies. Only six pairs on these crystals were scored, too few for a verdict. Changes between Ag, Cu, Co and Ni on TiN were 0.89 J/m² off, against 1.68 for predicting none. The one change of substrate was 2.7 J/m² off, against a single doubtful angle for Co on ZrN, so the least change is supported only for a change of metal. On TiN and TiC, Ag, Cu, Co and Sn came out 0.5 to 1.2 J/m² too high. Pairs that reacted in the laboratory or were disputed were left out, though some are allowed here, such as Co on TiC. The angle was not scored, and the height is unchecked. Those six are all on the rock salt structure. Two that were found later, Cu on Mo₂C and Ag on Ti₂SnC, were missed by 0.1 and 0.2 J/m². The second was calculated to wet fully, so its value is just twice silver's surface energy. The other structures are unchecked, as are films of Sb, Bi and compounds.", "properties": {"work of adhesion": {"bar": "missed, with an error in a change of 1.30 J/m² where at most 0.45 was allowed, on 4 independent changes where 8 were needed", "least_change_taken_as_resolved": "1.5 J/m²"}}}, "warnings": ["This face's ending names its highest atoms, or an ionic crystal's highest cation, which needn't make up its whole outer plane."], "caution": "Some of these results are doubtful; see the notes after them.", "work_of_adhesion_J_per_m2": 0.93, "work_to_part_J_per_m2": 1.13, "work_to_part_before_sides_relax_J_per_m2": 1.68, "work_to_part_by_PET_MAD_J_per_m2": 0.77, "given_back_as_sides_relax_J_per_m2": {"film": 0.35, "ceramic": 0.2}, "contact_angle_degrees": 0, "metal_surface_energy_J_per_m2": 0.47, "ceramic_surface_energy_mean_of_both_faces_J_per_m2": 3.29, "first_layer_above_highest_ceramic_atom_angstrom": 2.03, "first_layer_to_nearest_ceramic_atom": {"Pb–Ta": {"least_angstrom": 2.97, "mean_angstrom": 3.14, "film_atoms": 9, "film_atoms_near_the_least": 8, "near_means_within_angstrom": 0.35}, "Pb–N": {"least_angstrom": 2.41, "mean_angstrom": 3.0, "film_atoms": 9, "film_atoms_near_the_least": 4, "near_means_within_angstrom": 0.35}}, "in_the_top_angstrom_of_a_cell_of_the_bare_face": "2 N and 1 Ta", "area_angstrom2": 105.0, "film_principal_strains": [0.0092, -0.0579], "angle_as_laid_between_film_shortest_in_plane_bond_and_face_shortest_repeat_degrees": 10.9, "k_mesh": [4, 2, 1], "crystals": ["TaN is indexed in P-62m, with a = 5.189 Å, c = 2.904 Å, as DFT relaxed it. It started from the Crystallography Open Database's entry 2106407, which PET-MAD relaxed first."], "structure_relaxed_by_PET_MAD": {"cell_angstrom": [[-5.101, 5.886, 0.0], [-7.638, -11.772, 0.0], [0.0, 0.0, 29.893]], "elements": ["Ta", "Ta", "Ta", "N", "N", "N", "N", "N", "N", "N", "N", "N", "Ta", "Ta", "Ta", "Ta", "Ta", "Ta", "Ta", "Ta", "Ta", "N", "N", "N", "N", "N", "N", "N", "N", "N", "Ta", "Ta", "Ta", "Ta", "Ta", "Ta", "Ta", "Ta", "Ta", "N", "N", "N", "N", "N", "N", "N", "N", "N", "Ta", "Ta", "Ta", "Ta", "Ta", "Ta", "Ta", "Ta", "Ta", "N", "N", "N", "N", "N", "N", "N", "N", "N", "Ta", "Ta", "Ta", "Ta", "Ta", "Ta", "Ta", "Ta", "Ta", "N", "N", "N", "N", "N", "N", "N", "N", "N", "Ta", "Ta", "Ta", "Ta", "Ta", "Ta", "Pb", "Pb", "Pb", "Pb", "Pb", "Pb", "Pb", "Pb", "Pb", "Pb", "Pb", "Pb", "Pb", "Pb", "Pb", "Pb", "Pb", "Pb", "Pb", "Pb", "Pb", "Pb", "Pb", "Pb", "Pb", "Pb", "Pb", "Pb", "Pb", "Pb", "Pb", "Pb", "Pb", "Pb", "Pb", "Pb"], "positions_angstrom": [[-7.723, -4.467, 13.681], [-7.01, 1.36, 14.298], [-8.537, -10.389, 13.716], [-5.536, -7.498, 13.634], [-4.77, -1.566, 13.621], [-3.864, 4.21, 13.58], [-8.488, -8.592, 14.428], [-8.027, -2.613, 14.135], [-7.399, 3.128, 13.831], [-8.122, 0.107, 13.294], [-2.306, 0.004, 13.242], [-9.029, -5.936, 13.256], [-6.705, -1.532, 13.08], [-5.871, 4.259, 13.085], [-7.532, -7.51, 13.142], [-11.065, -5.647, 13.087], [-5.12, -5.574, 13.082], [-4.379, 0.373, 13.067], [-9.64, -2.644, 12.231], [-3.716, -2.591, 12.279], [-2.889, 3.243, 12.156], [-6.822, -5.797, 11.773], [-5.972, 0.053, 11.657], [-7.712, -11.729, 11.792], [-7.882, -1.969, 11.353], [-1.937, -2.013, 11.339], [-8.716, -7.872, 11.374], [-10.51, -4.313, 11.432], [-4.536, -4.264, 11.442], [-3.73, 1.575, 11.392], [-6.621, -3.761, 11.141], [-5.781, 2.097, 11.114], [-7.479, -9.666, 11.161], [-8.892, -5.74, 11.132], [-8.047, 0.17, 11.141], [-2.13, 0.14, 11.148], [-5.932, -6.874, 10.23], [-5.083, -0.994, 10.184], [-4.243, 4.89, 10.235], [-8.254, -4.199, 9.768], [-7.408, 1.687, 9.768], [-1.462, 1.687, 9.768], [-4.168, -6.219, 9.424], [-3.323, -0.333, 9.424], [-10.115, -6.219, 9.424], [-6.836, -8.531, 9.424], [-5.99, -2.645, 9.424], [-5.144, 3.241, 9.424], [-10.338, -4.081, 9.216], [-4.392, -4.081, 9.216], [-3.546, 1.805, 9.216], [-8.074, -2.119, 9.216], [-2.128, -2.119, 9.216], [-8.92, -8.005, 9.216], [-7.37, -5.217, 8.24], [-6.525, 0.669, 8.24], [-8.216, -11.103, 8.24], [-9.646, -2.589, 7.776], [-3.699, -2.589, 7.776], [-10.491, -8.475, 7.776], [-11.529, -4.575, 7.514], [-5.583, -4.575, 7.514], [-4.737, 1.311, 7.514], [-7.414, -1.012, 7.514], [-1.468, -1.012, 7.514], [-8.26, -6.898, 7.514], [-6.646, -8.32, 7.27], [-5.8, -2.434, 7.27], [-4.955, 3.452, 7.27], [-4.402, -6.379, 7.268], [-3.557, -0.493, 7.268], [-10.349, -6.379, 7.268], [-8.721, -3.659, 6.273], [-2.775, -3.659, 6.273], [-9.567, -9.545, 6.273], [-6.033, -6.763, 5.946], [-5.188, -0.877, 5.946], [-4.342, 5.009, 5.946], [-6.962, -2.939, 5.5], [-6.117, 2.947, 5.5], [-7.808, -8.825, 5.5], [-9.686, -5.3, 5.503], [-3.74, -5.3, 5.503], [-2.894, 0.586, 5.503], [-11.802, -4.749, 5.502], [-5.856, -4.749, 5.502], [-5.01, 1.137, 5.502], [-7.205, -0.765, 5.502], [-1.259, -0.765, 5.502], [-8.051, -6.651, 5.502], [-4.993, -0.774, 16.07], [-1.419, -0.552, 16.302], [-4.017, 2.478, 15.382], [-5.082, -3.935, 15.59], [-2.233, -4.428, 17.208], [-7.656, -5.622, 16.528], [-9.511, -1.781, 15.846], [-8.361, -8.87, 16.835], [-10.957, -4.765, 15.935], [-5.283, 3.073, 19.04], [-2.58, 1.214, 19.132], [0.674, 0.298, 18.845], [-6.606, -0.676, 19.338], [-3.507, -1.979, 19.129], [-8.004, -3.546, 18.94], [-5.048, -5.128, 18.826], [-9.04, -6.773, 19.371], [-5.923, -8.297, 19.29], [-4.572, 0.498, 21.916], [-1.456, -0.81, 21.916], [-3.442, 3.768, 21.916], [-5.703, -2.772, 21.916], [-2.587, -4.08, 21.916], [-6.833, -6.042, 21.916], [-8.818, -1.464, 21.916], [-7.964, -9.312, 21.916], [-9.949, -4.734, 21.916], [-5.565, 2.787, 24.393], [-2.449, 1.479, 24.393], [0.667, 0.171, 24.393], [-6.695, -0.483, 24.393], [-3.58, -1.791, 24.393], [-7.826, -3.753, 24.393], [-4.71, -5.061, 24.393], [-8.956, -7.023, 24.393], [-5.841, -8.331, 24.393]]}, "structure_relaxed_by_DFT": {"cell_angstrom": [[-5.101, 5.886, 0.0], [-7.638, -11.772, 0.0], [0.0, 0.0, 29.893]], "elements": ["Ta", "Ta", "Ta", "N", "N", "N", "N", "N", "N", "N", "N", "N", "Ta", "Ta", "Ta", "Ta", "Ta", "Ta", "Ta", "Ta", "Ta", "N", "N", "N", "N", "N", "N", "N", "N", "N", "Ta", "Ta", "Ta", "Ta", "Ta", "Ta", "Ta", "Ta", "Ta", "N", "N", "N", "N", "N", "N", "N", "N", "N", "Ta", "Ta", "Ta", "Ta", "Ta", "Ta", "Ta", "Ta", "Ta", "N", "N", "N", "N", "N", "N", "N", "N", "N", "Ta", "Ta", "Ta", "Ta", "Ta", "Ta", "Ta", "Ta", "Ta", "N", "N", "N", "N", "N", "N", "N", "N", "N", "Ta", "Ta", "Ta", "Ta", "Ta", "Ta", "Pb", "Pb", "Pb", "Pb", "Pb", "Pb", "Pb", "Pb", "Pb", "Pb", "Pb", "Pb", "Pb", "Pb", "Pb", "Pb", "Pb", "Pb", "Pb", "Pb", "Pb", "Pb", "Pb", "Pb", "Pb", "Pb", "Pb", "Pb", "Pb", "Pb", "Pb", "Pb", "Pb", "Pb", "Pb", "Pb"], "positions_angstrom": [[-7.762, -4.496, 13.705], [-7.054, 1.403, 13.986], [-8.642, -10.41, 13.728], [-5.544, -7.497, 13.608], [-4.724, -1.568, 13.57], [-3.886, 4.27, 13.613], [-8.903, -8.5, 14.035], [-8.086, -2.622, 14.068], [-7.302, 3.307, 13.995], [-8.171, -0.049, 13.219], [-2.284, -0.047, 13.192], [-9.044, -5.932, 13.231], [-6.703, -1.585, 13.048], [-5.876, 4.26, 13.054], [-7.542, -7.506, 13.059], [-11.115, -5.616, 13.113], [-5.133, -5.569, 13.076], [-4.356, 0.352, 13.076], [-9.623, -2.643, 12.223], [-3.667, -2.646, 12.275], [-2.834, 3.241, 12.252], [-6.826, -5.793, 11.778], [-5.954, 0.051, 11.69], [-7.678, -11.698, 11.772], [-7.883, -1.976, 11.315], [-1.936, -1.995, 11.321], [-8.717, -7.869, 11.324], [-10.504, -4.301, 11.402], [-4.55, -4.291, 11.399], [-3.714, 1.601, 11.387], [-6.623, -3.775, 11.127], [-5.786, 2.096, 11.134], [-7.467, -9.671, 11.136], [-8.898, -5.732, 11.138], [-8.036, 0.171, 11.137], [-2.114, 0.157, 11.133], [-5.945, -6.867, 10.222], [-5.088, -0.996, 10.191], [-4.255, 4.901, 10.219], [-8.254, -4.199, 9.768], [-7.408, 1.687, 9.768], [-1.462, 1.687, 9.768], [-4.168, -6.219, 9.424], [-3.323, -0.333, 9.424], [-10.115, -6.219, 9.424], [-6.836, -8.531, 9.424], [-5.99, -2.645, 9.424], [-5.144, 3.241, 9.424], [-10.338, -4.081, 9.216], [-4.392, -4.081, 9.216], [-3.546, 1.805, 9.216], [-8.074, -2.119, 9.216], [-2.128, -2.119, 9.216], [-8.92, -8.005, 9.216], [-7.37, -5.217, 8.24], [-6.525, 0.669, 8.24], [-8.216, -11.103, 8.24], [-9.646, -2.589, 7.776], [-3.699, -2.589, 7.776], [-10.491, -8.475, 7.776], [-11.529, -4.575, 7.514], [-5.583, -4.575, 7.514], [-4.737, 1.311, 7.514], [-7.414, -1.012, 7.514], [-1.468, -1.012, 7.514], [-8.26, -6.898, 7.514], [-6.646, -8.32, 7.27], [-5.8, -2.434, 7.27], [-4.955, 3.452, 7.27], [-4.402, -6.379, 7.268], [-3.557, -0.493, 7.268], [-10.349, -6.379, 7.268], [-8.721, -3.659, 6.273], [-2.775, -3.659, 6.273], [-9.567, -9.545, 6.273], [-6.033, -6.763, 5.946], [-5.188, -0.877, 5.946], [-4.342, 5.009, 5.946], [-6.962, -2.939, 5.5], [-6.117, 2.947, 5.5], [-7.808, -8.825, 5.5], [-9.686, -5.3, 5.503], [-3.74, -5.3, 5.503], [-2.894, 0.586, 5.503], [-11.802, -4.749, 5.502], [-5.856, -4.749, 5.502], [-5.01, 1.137, 5.502], [-7.205, -0.765, 5.502], [-1.259, -0.765, 5.502], [-8.051, -6.651, 5.502], [-5.406, -0.636, 16.001], [-1.742, -0.424, 16.318], [-4.037, 2.378, 15.438], [-5.145, -3.776, 15.448], [-2.444, -4.194, 16.949], [-7.484, -5.73, 16.504], [-9.457, -1.652, 15.801], [-8.602, -8.89, 16.526], [-10.956, -4.608, 15.92], [-5.435, 2.965, 18.947], [-2.536, 1.346, 19.043], [0.587, 0.194, 18.659], [-6.829, -0.519, 19.126], [-3.648, -1.75, 18.86], [-7.951, -3.637, 18.958], [-5.012, -5.228, 18.74], [-9.098, -6.924, 19.118], [-5.986, -8.393, 18.907], [-4.678, 0.54, 21.629], [-1.563, -0.768, 21.629], [-3.548, 3.81, 21.629], [-5.809, -2.73, 21.629], [-2.693, -4.038, 21.629], [-6.939, -6.0, 21.629], [-8.924, -1.422, 21.629], [-8.07, -9.27, 21.629], [-10.055, -4.692, 21.629], [-5.671, 2.829, 24.106], [-2.555, 1.521, 24.106], [0.56, 0.213, 24.106], [-6.801, -0.441, 24.106], [-3.686, -1.749, 24.106], [-7.932, -3.711, 24.106], [-4.816, -5.019, 24.106], [-9.062, -6.981, 24.106], [-5.947, -8.289, 24.106]]}, "work_of_adhesion_is_capped": "The calculated work to part is larger than the metal's own work of cohesion, so the work of adhesion is the latter. The work to part is the interface's, and a margin of under about 0.1 J/m² doesn't settle which would break first.", "notes_on_the_results": {"warnings": ["The first layer's atoms have moved sideways against one another by 0.8 Å in rms, so that layer has turned or rearranged under the rest of the film, and the results are for that structure. In PET-MAD this placing takes 0.77 J/m² to part, against a median of 0.74 for all 16.", "In every placing that PET-MAD tried, some atom left its layer, so this interface is not abrupt."]}, "run_times": ["search of a film's placings with PET-MAD (126 atoms): 169 s on 16 vCPUs (AMD EPYC).", "r²SCAN+rVV10 relaxation of a slab, 6 runs (36 to 126 atoms): 42 to 909 s each on 16 vCPUs (AMD EPYC, Intel Xeon)."]}